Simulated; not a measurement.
{"formula": "NbCrGe", "space_group": "P-62m", "property": "relaxed structure and formation energy", "method": {"name": "r²SCAN", "program": "dft", "known_error": "On magnetic metals in our tests, it missed measured formation enthalpies by 0.08 eV per atom and volumes by 2% on average."}, "notes": ["A learned potential took the relaxation's first steps, and DFT finished it. No distortion of lower symmetry was looked for, except any that an order of spins or orbitals brings, so the crystal may be unstable against one.", "The hull is built from a list of measured and predicted phases of these elements, in the same method. Most of those were relaxed by a learned potential and then loosely by DFT, which in a few left the potential's cell as it was.", "In our tests the cohesive energies of 22 transition metals missed by 0.4 eV per atom on average, and a compound carries its elements' errors in proportion.", "The states at the Fermi level are averaged over about 0.1 eV.", "A label such as Ge1 counts that element's sites, in the structure's order.", "The formation energy is relative to bcc Nb, antiferromagnetic bcc Cr and diamond Ge.", "r²SCAN puts the magnetic metals Cr, Fe and Co too low in energy beside many of their compounds, so one that has been made can seem unstable, most of all where that element is among its competing phases. In our tests, the formation energies of CoSb, Co₂P, Zr₂Co, HfCo₂, FeGe, FeSi and Cr₃Si lay about 0.1 to 0.2 eV per atom above measured ones, but those of Pt's alloys with Cr or Fe (CrPt₃, FePt, FePt₃ and Fe₃Pt) lay about as far below.", "r²SCAN can give a metal moments that are too large, or that the real one lacks, and can choose the wrong order.", "r²SCAN's large moments on Cr made several metals' volumes over 5% too large in our tests."], "caution": "Some of these results are doubtful; see the notes after them.", "values": {"formation_energy_eV_per_atom": -0.302, "energy_above_hull_meV_per_atom": 3, "cohesive_energy_eV_per_atom": 4.9, "band_gap_eV": 0.0, "states_at_fermi_level_per_eV_per_atom": 0.76, "unenhanced_sommerfeld_coefficient_mJ_per_K2_per_mol_of_atoms": 1.79, "density_g_per_cm3": 7.75, "volume_Å3_per_atom": 15.53, "magnetic_order": "ferromagnetic", "kind_of_order_is_decided_in_this_method": true, "net_moment_μB_per_formula_unit": 2.37, "dimensions_of_bonding": 3, "is_polar": false, "nearest_neighbours_Å": {"Cr–Ge": 2.47, "Nb–Ge": 2.71}, "neighbours": {"Nb": "5 Ge (4 at 2.71 and 1 at 2.75 Å), 6 Cr (2 at 2.88 and 4 at 3.02 Å) and 4 Nb at 3.45 Å", "Cr": "4 Ge (2 at 2.47 and 2 at 2.53 Å), 2 Cr at 2.85 Å and 6 Nb (2 at 2.88 and 4 at 3.02 Å)", "Ge1": "6 Cr at 2.47 Å and 3 Nb at 2.75 Å", "Ge2": "3 Cr at 2.53 Å and 6 Nb at 2.71 Å"}, "shortest_distances_of_other_pairs_Å": {"Ge–Ge": 3.69}, "lowest_mixture_of_other_formulas": [{"formula": "Nb5Ge3", "space_group": "I4/mcm", "share_of_atoms": 0.381, "formation_energy_eV_per_atom": -0.555, "structure_is_from": "Alexandria"}, {"formula": "Cr", "share_of_atoms": 0.333}, {"formula": "NbGe2", "space_group": "P6_222", "share_of_atoms": 0.286, "formation_energy_eV_per_atom": -0.329, "structure_is_from": "the Materials Project"}], "energy_above_that_mixture_meV_per_atom": 3}, "structure": {"cell": {"a": 6.617, "c": 3.686}, "sites": [["Nb", "3f", 0.4159, 0, 0], ["Cr", "3g", 0.7512, 0, 0.5], ["Ge", "1a", 0, 0, 0], ["Ge", "2d", "1/3", "2/3", 0.5]], "relaxed_in": "r²SCAN", "before_relaxation": {"source": "a calculated one from the Materials Project", "space_group": "P-62m", "cell": {"a": 6.77, "c": 3.377}, "sites": [["Nb", "3f", 0.4042, 0, 0], ["Cr", "3g", 0.7437, 0, 0.5], ["Ge", "1a", 0, 0, 0], ["Ge", "2d", "1/3", "2/3", 0.5]]}}, "notes_on_the_results": {"notes": ["Learned potentials relaxed some other structures of this formula and put them higher, and DFT didn't calculate them, so one may still be lower."]}, "run_times": {"relaxation_and_ground_state": ["r²SCAN single point, 9 runs (9 atoms): from 17 s (396 k-points, light settings) to 2.6 min (396 k-points, spin-polarised, light settings) on 4 vCPUs, summing to 13 min.", "r²SCAN single point, 12 runs (spin-polarised): from 16 s (18 atoms, 216 k-points, light settings) to 85 s (18 atoms, 336 k-points) on 16 vCPUs, summing to 8.5 min.", "r²SCAN relaxation, 4 runs (spin-polarised): from 16 s (9 atoms, 360 k-points, 2 steps) to 2.7 min (9 atoms, 396 k-points, 8 steps) on 16 vCPUs (AMD EPYC), summing to 8.0 min.", "r²SCAN single point with band energies (9 atoms, 896 k-points, bands at 148 k-points, spin-polarised): 58 s on 16 vCPUs (Intel Xeon).", "Together these used 5.5 vCPU-hours."]}}